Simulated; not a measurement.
{"film": "amorphous In–Ga–Zn oxide (In:Ga:Zn = 2:3:1)", "defect": "two H in an oxygen vacancy", "series": "Pairs of H in oxygen vacancies in amorphous In–Ga–Zn oxide (In:Ga:Zn = 2:3:1), from site to site", "method": "Plane-wave PAW DFT in our DFT code, at the one k-point (¼, ¼, ¼) and at the film's own fixed lattice. r²SCAN found the structures, with the middle of a smooth cutoff at 330 eV in the searches and then at 540 eV. HSE06, DD-PBE0 and HISS are single points at those structures, at 510 eV. DD-PBE0 has 1/ε∞ = 0.282 of exact exchange, by the film's calculated ε∞, and HISS is a double range-separated hybrid. An even number of electrons was relaxed without spin, and then tested for a lower magnetic state in r²SCAN, but in the hybrids only at saddles with a narrow gap. \"HSE06, relaxed\" is no single point, but has each structure converged again in HSE06. At each charge DFT relaxed starting structures about the site, and for a full shell that stayed there a learned potential proposed more. The lowest form at the site was taken, which needn't be the lowest in the cell. Where hops were searched, it then settled, step by step, into any lower minimum that it reaches with its electrons kept, either over less than 0.2 eV or, if that minimum is no hop away, by a way no higher than its lowest hop. Values are for the settled form unless they say otherwise. At charge 0 only forms with both H on metals were searched, and others may lie lower. At +2, which was searched less widely, the pair is H₂, or one H on metal with a hydroxyl near it. A formation energy has the Fermi level at the conduction edge, counts O from ½O₂ and H from ½H₂ at rest, and has Kumagai and Oba's correction for a charge's images. A level (q/q′) is the Fermi level at which those charges tie. Levels are counted from the same method's conduction edge in the perfect cell, with its atoms at rest, so a negative one is in the gap and a positive one in the band. That edge is at Γ, from a 2×2×2 mesh. Electrons that spread over more than a quarter of the atoms are the band's, and give no value. Atoms' shares and charges, lengths and harmonic wavenumbers are r²SCAN's. A free energy adds the ideal gas and three modes for each atom that comes or goes, and no other change in the film's vibrations or edges. To see whether the glass itself had relaxed, each full shell's form was undone, with any missing O put back in the best of up to 25 holes. A form one hop away wasn't, and may include such a gain. It's the end of one of the lowest few hops, and others may end lower. In, Ga and Zn count as bonded to O within 2.65, 2.35 and 2.5 Å, and to H within 2.45, 2.2 and 2.25. A bond to O is broken or made if it passes that by 0.15 Å on both sides. Coordinates are in Å from the O, the vacant site, the H or the middle of two H.", "film's_making": "The film is modelled by 8 cubic, periodic and stoichiometric cells of 174 atoms, with no surface and no hydrogen of their own. A learned potential cooled each from a melt, at 10 K/ps from 1,900 to 700 K, at no pressure. r²SCAN relaxed the cells to zero pressure, though a cube keeps a shear stress of about 1 GPa, and aged them: it put a vacancy (neutral, and +2) or a proton at each O, or a hydride beside each metal atom, relaxed, undid that and relaxed again, and kept any form that was over 0.04 eV lower with no O–O or metal–metal bond. A wider search can still find lower ones. A sputtered or ALD film isn't made so, and its structure may differ.", "known_errors": "At 34 sites r²SCAN's search was repeated with twice the effort and another seed. Of their 60 forms, 49 kept their energy within 0.05 eV. Seven came out lower, by up to 0.4 eV (about 30% of r²SCAN's gap), and four higher, by up to 0.75. Forms in five compositions were relaxed again in cells eight times as large, in r²SCAN at the lower cutoff and with no new search. Some bare vacancies then gave their electrons to the band, and fell by 0.4 to 1.5 eV (30% of r²SCAN's gap or more), so the small cell can hold forms that a film wouldn't. They were all three neutral ones whose filled level lay within 0.3 eV of the conduction edge, three of 13 from there to 0.7, and seven of nine at +1 within 0.6, but none of 13 deeper forms. With electrons kept at the defect, 39 levels moved by 0.05 eV (root mean square; 4% of that gap), and 81 formation energies by 0.06, but 20 others, in which more than five atoms move over 0.5 Å, by 0.18 (15%). At the same structures, 16 r²SCAN levels differed in VASP by 0.04 eV, and 40 formation energies by 0.07 (root mean squares; 3 and 5% of the gap). From each method's conduction edge, 29 levels lay on average 0.57 eV higher in r²SCAN than in the RPA with G₀W₀'s edge, and 0.40 higher in HSE06 (19 and 14% of G₀W₀'s gap). DD-PBE0's and HISS's differed from the RPA's by 2 and 5% of it (root mean squares), though their gaps are 17% wider.", "lab_check": "We found no measured thermodynamic level or formation energy of this defect in an amorphous film, so those and their trends with composition are unchecked. HSE06's gap of amorphous InGaZnO₄ is 21% under measured ones, and DD-PBE0's and HISS's are 8 to 9% over.", "cell": {"atoms": "In24 Ga36 Zn12 O102", "side_Å": 12.95, "film's_density_g/cm³": 5.81}, "site": "cell 3, site 127 (InGa2Zn), an O that was chosen at random, apart from its cell's others", "that_O_in_the_perfect_film": {"its_metals_(and_how_many_O_each_has)": "Ga at 1.88 Å (4 O), Ga at 2.02 Å (5 O), Zn at 2.12 Å (4 O), In at 2.22 Å (6 O)", "Bader_charge_e": -1.31, "electron's_potential_energy_over_the_mean_at_O_eV": -0.38, "atoms_within_3.5_Å_xyz": "O 0.00 0.00 0.00; Ga -1.67 -0.01 -0.87; Ga 0.04 1.75 1.01; Zn -0.56 -0.99 1.79; In 1.38 -1.21 -1.25; O -0.28 0.77 2.55; O -1.41 2.35 -0.10; O -2.77 0.27 0.64; O 0.28 -2.87 -0.48; O 1.68 2.51 0.38; O 2.51 0.52 -1.70; O 0.01 -1.09 -2.90; O -2.52 -1.61 -1.13; O -1.97 1.04 -2.39; O 0.82 -2.25 2.32; O 0.47 2.25 -2.45; Ga 2.01 2.29 -1.48; O 2.72 -2.03 0.17"}, "cell's_gap_eV": {"r²SCAN": 1.6, "HSE06": 2.73, "DD-PBE0": 3.75, "HISS": 3.66, "HSE06, relaxed": 2.84}, "calculated_static_permittivity_in_the_correction": 12.9, "charges": [{"charge": "+2", "starting_structures": "31, of which 1 went to another place or bonding", "hydrogen_is": "one H on metal and a hydroxyl", "hydrogen": [{"nearest_O_Å": 2.689, "its_metals": "Ga at 1.62 Å (3 O), In at 2.16 Å (5 O)", "other_H_Å": 4.126, "Bader_charge_e": -0.48}, {"nearest_O_Å": 0.97, "next_O_Å": 2.73, "between_those_O_Å": 3.04, "nearest_O's_metals": "Ga at 1.90 Å (4 O), In at 2.25 Å (6 O), Zn at 2.25 Å (5 O)", "other_H_Å": 4.126, "Bader_charge_e": 0.61}], "from_the_chosen_site_Å": 1.74, "film's_change": {"furthest_move": "Zn by 0.74 Å", "move_over_0.5_Å": "1 Zn and 1 O", "bonds_made": "1 Zn–O"}, "atoms_within_3.5_Å_xyz": "H -1.29 -0.38 -1.56; H 1.29 0.38 1.56; O -1.50 0.52 1.34; Ga -1.23 1.68 -0.02; O 0.43 2.21 -0.72; O 1.72 -0.48 1.67; O -0.50 -2.41 1.15; Zn -2.11 -1.31 1.32; O 1.45 -2.32 -0.99; In 0.17 -1.62 -2.58; O 1.25 0.18 -2.79; Ga 0.55 -1.75 2.47; Zn 2.89 -1.30 -0.07; Ga 0.75 1.97 -2.62; O -2.60 1.94 -1.23", "H's_wavenumbers_cm⁻¹": [3697, 1626, 895, 842, 706, 680], "formation_energy_eV": {"r²SCAN": 3.42, "HSE06": 3.64, "DD-PBE0": 4.5, "HISS": 4.55, "HSE06, relaxed": 3.78}, "of_which_the_images'_correction_in_r²SCAN_eV": 0.46, "to_add_for_a_free_energy_eV": {"for its O, against 0.2 bar of O₂": {"100 °C": -0.4}, "for its H, against 0.05 bar of H₂": {"100 °C": 0.76}, "note": "Those two gases can't be in equilibrium together. In H₂, water sets a far lower potential for O, which wasn't calculated."}}, {"charge": "+1", "starting_structures": "2, of which 1 gave electrons to the conduction band", "hydrogen_is": "H₂", "hydrogen": [{"nearest_O_Å": 2.387, "other_H_Å": 0.748, "Bader_charge_e": 0.01}, {"nearest_O_Å": 2.275, "other_H_Å": 0.748, "Bader_charge_e": -0.02}], "trapped_electrons": {"of_the_highest_filled_level": "Ga with 3 O has 31% (and gains 0.47 e), In with 5 O has 7% (and gains 0.13 e)", "closest_of_those_metals": "Ga–In at 3.18 Å, against 3.30 in the perfect film"}, "from_the_chosen_site_Å": 1.71, "film's_change": {"furthest_move": "Zn by 0.77 Å", "move_over_0.5_Å": "1 Zn and 2 O", "bonds_broken": "1 In–O", "bonds_made": "1 Ga–O and 1 Zn–O"}, "trapped_electrons'_Kohn–Sham_level_eV": {"r²SCAN": -0.48, "HSE06": -0.98, "DD-PBE0": -1.88, "HISS": -1.56, "HSE06, relaxed": -1.15}, "formation_energy_eV": {"r²SCAN": 5.21, "HSE06": 5.31, "DD-PBE0": 5.77, "HISS": 5.93, "HSE06, relaxed": 5.38}, "of_which_the_images'_correction_in_r²SCAN_eV": 0.14}, {"charge": "0", "starting_structures": "39", "hydrogen_is": "two H on metals", "hydrogen": [{"nearest_O_Å": 2.519, "its_metals": "Ga at 1.55 Å (3 O), In at 2.03 Å (5 O)", "other_H_Å": 2.026, "Bader_charge_e": -0.44}, {"nearest_O_Å": 2.493, "its_metals": "Ga at 1.58 Å (4 O)", "other_H_Å": 2.026, "Bader_charge_e": -0.42}], "from_the_chosen_site_Å": 0.37, "film's_change": {"furthest_move": "Zn by 0.75 Å", "move_over_0.5_Å": "1 Zn and 1 O", "bonds_made": "1 Ga–O"}, "H's_wavenumbers_cm⁻¹": [1974, 1783, 1029, 826, 650, 572], "formation_energy_eV": {"r²SCAN": 4.61, "HSE06": 4.48, "DD-PBE0": 4.48, "HISS": 4.59, "HSE06, relaxed": 4.48}, "to_add_for_a_free_energy_eV": {"for its O, against 0.2 bar of O₂": {"100 °C": -0.4}, "for its H, against 0.05 bar of H₂": {"100 °C": 0.65}, "note": "Those two gases can't be in equilibrium together. In H₂, water sets a far lower potential for O, which wasn't calculated."}}], "level_(+2/0)_from_the_conduction_edge_eV": {"r²SCAN": 0.59, "HSE06": 0.42, "DD-PBE0": -0.01, "HISS": 0.02, "HSE06, relaxed": 0.35}, "stable_charge_at_the_conduction_edge,_before_any_hop": {"r²SCAN": "+2", "HSE06": "+2", "DD-PBE0": "0", "HISS": "+2", "HSE06, relaxed": "+2"}, "those_methods_agree_on_it": false, "formation_energy_of_this_site's_vacancy_with_no_H,_before_any_settling_elsewhere,_by_charge_eV": {"+2": {"r²SCAN": 3.55, "HSE06": 3.65, "DD-PBE0": 4.52, "HISS": 4.49, "HSE06, relaxed": 3.81}, "0": {"r²SCAN": 4.39, "HSE06": 4.11, "DD-PBE0": 4.17, "HISS": 4.47, "HSE06, relaxed": 4.12}}, "energy_of_filling_it_from_H₂,_for_each_H,_with_electrons_at_the_conduction_edge_eV": {"from charge 0 to 0": {"r²SCAN": 0.11, "HSE06": 0.19, "DD-PBE0": 0.16, "HISS": 0.06, "HSE06, relaxed": 0.18}, "from charge +2 to 0": {"r²SCAN": 0.53, "HSE06": 0.42, "DD-PBE0": -0.02, "HISS": 0.05, "HSE06, relaxed": 0.34}}, "notes": ["At charge +1, in r²SCAN, the highest filled level lies over the conduction edge or within 0.6 eV of it, so in a larger cell the band may take its electrons."], "note_on_the_runs": "A run of rough relaxations has up to four, with the time of all and the steps of the longest.", "run_times": ["rough r²SCAN relaxations of a search, in our DFT code, 21 runs (174 to 175 atoms): 38 to 392 s each on 8 vCPUs (AMD EPYC).", "relaxations with a learned potential, and not DFT, 2 runs (175 atoms): 5 to 9 s each on one shared H100.", "r²SCAN relaxation and single point, in our DFT code, 4 runs (174 to 175 atoms): 150 to 786 s each on 8 vCPUs (AMD EPYC, Intel Xeon).", "single points in HSE06, DD-PBE0, HISS, with the search for lower states, in our DFT code, 2 runs (175 atoms): 746 to 2,583 s each on 16 vCPUs (AMD EPYC, Intel Xeon).", "HSE06 relaxation and single point, in our DFT code, 2 runs (175 atoms): 530 to 587 s each on 16 vCPUs (AMD EPYC).", "r²SCAN force constants by finite differences, in our DFT code, 3 runs (174 to 175 atoms): 174 to 1,567 s each on 8 vCPUs (AMD EPYC, Intel Xeon).", "rough r²SCAN relaxations of a search, in our DFT code, 2 runs (175 atoms): 197 to 963 s each on 4 vCPUs (AMD EPYC).", "single points in HSE06, DD-PBE0, HISS, with the search for lower states, in our DFT code, 2 runs (174 to 175 atoms): 43 to 153 s each on one H100.", "HSE06 relaxation and single point, in our DFT code, 2 runs (174 to 175 atoms): 25 to 66 s each on one H100.", "the molecule O₂ in each method, in our DFT code (2 atoms): 42 s on one H200.", "the molecule H₂ in each method, in our DFT code (2 atoms): 59 s on one H200.", "single points in r²SCAN, HSE06, DD-PBE0, HISS, with the search for lower states, in our DFT code (174 atoms): 139 s on one H100.", "single points in HSE06, with the search for lower states, in our DFT code (174 atoms): 41 s on one H100."]}